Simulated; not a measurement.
{"formula": "Cs10Po4S", "space_group": "I4/m", "property": "relaxed structure and formation energy", "method": {"name": "r²SCAN+rVV10", "program": "our DFT code", "known_error": "On compounds with a large volume per atom in our tests, it missed measured formation enthalpies by 0.06 eV per atom and volumes by 1.7% on average."}, "notes": ["A learned potential took the relaxation's first steps, and DFT finished it. No distortion of lower symmetry was looked for, except any that an order of spins or orbitals brings, so the crystal may be unstable against one.", "The values with spin–orbit coupling rest on a further run, with no atom moved. All the others leave it out. In our tests on six compounds, our DFT code and VASP differed by 0.01 eV per atom on average in the coupling's effect on the formation energy.", "The hull is built from a list of measured and predicted phases of these elements, in the same method. Most of those were relaxed by a learned potential and then loosely by DFT, which in a few left the potential's cell as it was.", "Without spin–orbit coupling, which lowers free atoms of Tl, Pb, Bi and Po, the cohesive energy is too high.", "The density takes Po's mass number as 209.", "A label such as Cs1 counts that element's sites, in the structure's order.", "Our list of phases has no other structure of this formula, so none was compared.", "Nearly all the compounds of Po from which the hull is built are copies of like elements' compounds, so a missing competing phase is likelier than usual.", "Polonium has no stable isotope, so this crystal is radioactive.", "Without spin–orbit coupling, the gap in r²SCAN+rVV10 of a compound of Pb, Bi or Po can be far wider than the real one, as it is in PbTe and Bi₂Te₃.", "With spin–orbit coupling a gap in r²SCAN+rVV10 is usually too narrow, so it needn't be nearer the real one than the gap without."], "structure": {"cell": {"a": 13.949, "c": 8.857}, "sites": [["Cs", "4d", 0, 0.5, 0.25], ["Cs", "16i", 0.0938, 0.1885, 0.2332], ["Po", "8h", 0.2047, 0.3984, 0], ["S", "2a", 0, 0, 0]], "relaxed_in": "r²SCAN+rVV10", "before_relaxation": {"source": "a guess, made by putting other elements into another crystal's structure, with its cell estimated from like compounds, by learned potentials and a fit to DFT's volumes", "space_group": "I4/m", "cell": {"a": 14.069, "c": 8.898}, "sites": [["Cs", "4d", 0, 0.5, 0.25], ["Cs", "16i", 0.0946, 0.1895, 0.2378], ["Po", "8h", 0.204, 0.3972, 0], ["S", "2a", 0, 0, 0]]}}, "values": {"formation_energy_eV_per_atom": -1.13, "energy_above_hull_meV_per_atom": 34, "cohesive_energy_eV_per_atom": 2.51, "band_gap_eV": 1.8, "gap_is_direct": false, "least_direct_gap_eV": 1.84, "density_g_per_cm3": 4.23, "volume_Å3_per_atom": 57.44, "magnetic_order": "none", "formation_energy_with_spin_orbit_eV_per_atom": -1.083, "band_gap_with_spin_orbit_eV": 1.32, "least_direct_gap_with_spin_orbit_eV": 1.42, "dimensions_of_bonding": 3, "is_polar": false, "nearest_neighbours_Å": {"Cs–S": 3.59, "Cs–Po": 3.87}, "neighbours": {"Cs1": "4 Po at 3.88 Å and 6 Cs (2 at 4.43 and 4 at 4.54 Å)", "Cs2": "1 S at 3.59 Å, 3 Po (1 at 3.87 and 2 at 3.90 Å) and 4 Cs (1 at 4.13, 2 at 4.15 and 1 at 4.54 Å)", "Po": "8 Cs (2 at 3.87, 2 at 3.88 and 4 at 3.90 Å) [cube]", "S": "8 Cs at 3.59 Å [SCs₈ cube]"}, "lowest_mixture_of_other_formulas": [{"formula": "Cs2Po", "space_group": "P6_3/mmc", "share_of_atoms": 0.8, "formation_energy_eV_per_atom": -1.135, "structure_is_by_analogy": true}, {"formula": "Cs2S", "space_group": "Pnma", "share_of_atoms": 0.2, "formation_energy_eV_per_atom": -1.279, "structure_is_from": "the Materials Project"}], "energy_above_that_mixture_meV_per_atom": 34}, "notes_on_the_results": {"notes": ["The formation energy is relative to bcc Cs, simple cubic Po and orthorhombic S₈.", "The relaxed crystal is itself among the listed phases, one built by analogy with a form of Cs₁₀Te₄S.", "No moments survive from a start with parallel spins.", "The band gap is indirect, from the zone-boundary point k = (1, 0, 0) to Γ. The least direct gap lies at Γ. Here k is in the reciprocal axes of the conventional cell."]}, "run_times": {"relaxation_and_ground_state": ["The learned potential PET-MAD, first guess at the structure, which DFT may not use (15 atoms): 7 s on 4 vCPUs (AMD EPYC).", "Our DFT code, r²SCAN+rVV10 single point (15 atoms, 3×3×3 k-mesh, spin-polarised): 45 s on 16 vCPUs (Intel Xeon).", "Our DFT code, r²SCAN+rVV10 single point (15 atoms, 3×3×3 k-mesh): 62 s on 4 vCPUs (Intel Xeon).", "Our DFT code, r²SCAN+rVV10 relaxation, 2 runs (15 atoms): 43 s (45 k-points, 2 steps) and 2.3 min (3×3×3 k-mesh, 8 steps) on 16 vCPUs (Intel Xeon).", "Our DFT code, r²SCAN+rVV10 single point with band energies, 2 runs (15 atoms, 3×3×3 k-mesh): 26 s (bands at 39 k-points) and 28 s (bands at 21 k-points) on 16 vCPUs (Intel Xeon).", "Our DFT code, r²SCAN+rVV10+SOC single point with band energies, 2 runs (15 atoms, 3×3×3 k-mesh): 3.0 min (bands at 9 k-points) and 20 min (with a search for the band edges over many further k-points) on 16 vCPUs (Intel Xeon).", "Together these used 7.3 vCPU-hours."]}}